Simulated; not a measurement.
{"material": "LaPt₂ on SiGe(001)", "family": "metallic compounds on silicon and germanium", "design": {"semiconductor": "SiGe", "face": "(001)", "contact": "LaPt2"}, "name": "LaPt₂ on SiGe(001)", "semiconductor": "SiGe", "semiconductor_face": "(001)", "contact": "LaPt2", "contact_structure": "relaxed from COD 1523578", "contact_space_group": "Fd-3m", "spin": "none, so any magnetic order is left out", "terminating_element": null, "segregated_element": null, "method": "Periodic cells of alternating semiconductor and contact, each with two interfaces and its own orientation of the contact, which takes the strain. The learned potential PET-MAD chose each cell's endings and arrangement. Our DFT code then relaxed all but the semiconductor's middle in r²SCAN (PAW, 480 eV). A barrier joins r²SCAN's Fermi level to the bulk's HSE06 band edges through the electrostatic potential in that middle, with spin–orbit coupling in the valence edge. It and the interface energy are means of the cell's two interfaces. The interface energy is against the bulk semiconductor and the strained contact, whose strain energy is the learned potential's, at the chemical potentials given, which are in the middle of any range that is left free, and against the pure element for any added atoms. That with no reservoir has each cell at the potentials that favour it least, of those that the two crystals allow. A relaxation has settled once its forces are under 0.12 eV/Å and the next step promises under 0.03 eV, or once they are under 0.35 eV/Å and two steps have gained under 0.03 eV.", "check_against_measurements": {"summary": "This method failed its comparison with measurements on such contacts. Against published barriers of 12 compound contacts on Si and Ge, half of them sputtered nitrides and most with one reading, it was 0.30 eV off (root mean square). The difference between two contacts was 0.36 eV off, which is worse than the 0.26 eV of predicting none, and had the right sign in only 7 of 18 pairs that differ by 0.2 eV or more. Three of the nitrides, including the worst miss, had an amorphous layer at the interface, which the calculation lacks, but it fails without them too. SiGe and interface energies are unchecked. So these values are this method's, and aren't known to be a real contact's.", "properties": {}}, "notes": ["every interface is clean and at 0 K; the search lets the outer 3 to 4 Å of each crystal mix, which for a reactive metal can take up most or all of the contact, as that may be only 11 Å thick", "the search is short and can miss the lowest arrangement, and the barriers have no image lowering or band bending", "the k-mesh is shifted to leave out the zone's centre, so states at a band's very edge aren't sampled; a negative barrier means that the Fermi level lies in the band, and its size is rough", "VASP supplied the band edges' small steps from the k-mesh to the true extrema, and the spin–orbit shift", "SiGe is an ordered crystal, which stands for the alloy with equal parts"], "caution": "Some of these results are doubtful; see the notes after them.", "electron_barrier_eV": 0.55, "hole_barrier_eV": 0.48, "hse06_band_gap_eV": 1.03, "interface_energy_J_per_m2": -0.38, "interface_energy_with_no_reservoir_J_per_m2": -0.38, "values_are": "means over the cells", "cells_without_a_result": 0, "barrier_standard_error_eV": 0.2, "barrier_standard_error_is": "from the difference between a cell's two interfaces", "chemical_potentials_against_the_elements_eV": {"Si": 0.01, "Ge": 0.01, "La": -1.75, "Pt": -0.87}, "cells": [{"contact_face": "(100)", "contact_strains_percent": [0.2, 0.2], "area_angstrom2": 61.5, "formula": "Ge36La16Pt32Si40", "electron_barrier_eV": 0.55, "hole_barrier_eV": 0.48, "interface_energy_J_per_m2": -0.38, "rough_electron_barriers_at_the_semiconductors_upper_and_lower_faces_from_the_field_in_its_middle_eV": [0.75, 0.35], "k_mesh": [4, 4, 1], "largest_force_eV_per_angstrom": 0.166, "relaxation_settled": true, "thickest_mixed_layer_angstrom": 3.4, "contact_atoms": 48, "contact_atoms_over_3.6_angstrom_from_the_semiconductors": 22, "structure_from_the_learned_potential": {"lattice_angstrom": [[7.841, 0.0, 0.0], [0.0, 7.841, 0.0], [-1.865, 1.795, 42.131]], "species": ["La", "La", "Pt", "Pt", "Pt", "Pt", "La", "Si", "Si", "Si", "Si", "Pt", "La", "Pt", "Pt", "Pt", "La", "Ge", "Ge", "Ge", "Ge", "Si", "Si", "Si", "Si", "Ge", "Ge", "Ge", "Ge", "Si", "Si", "Si", "Si", "Ge", "Ge", "Ge", "Ge", "Si", "Si", "Si", "Si", "Ge", "Ge", "Ge", "Ge", "Si", "Si", "Si", "Si", "Ge", "Ge", "Ge", "Ge", "Si", "Si", "Si", "Si", "Ge", "Ge", "Ge", "Ge", "Si", "Si", "Si", "Si", "Ge", "Ge", "Ge", "Ge", "Si", "Si", "Si", "Si", "Ge", "Ge", "Ge", "Ge", "Si", "Si", "Si", "Si", "Ge", "Ge", "Pt", "Ge", "La", "Pt", "La", "Si", "Pt", "Pt", "Si", "Ge", "Si", "Si", "La", "La", "Pt", "Pt", "Pt", "Pt", "La", "Pt", "Pt", "Pt", "Pt", "La", "La", "Pt", "Pt", "Pt", "Pt", "La", "La", "Pt", "Pt", "Pt", "Pt", "La", "La", "Pt", "Pt", "Pt", "Pt"], "cartesian_positions_angstrom": [[0.036, 7.895, -16.057], [4.743, 3.311, -15.739], [1.307, 2.818, -15.422], [7.236, 4.773, -15.372], [5.106, 6.575, -15.321], [3.115, 0.579, -15.109], [2.286, 5.427, -14.57], [2.701, 2.295, -13.549], [1.446, 0.057, -13.116], [6.653, 3.928, -13.144], [5.028, 5.77, -13.1], [7.516, 6.178, -12.923], [5.661, 0.898, -12.824], [0.394, 2.166, -12.805], [4.221, 3.659, -12.313], [3.448, 7.313, -11.978], [1.451, 4.129, -11.053], [3.804, 1.727, -10.55], [7.763, 6.729, -10.483], [4.121, 5.558, -10.418], [7.816, 1.4, -10.376], [5.792, 1.879, -9.12], [2.038, 6.078, -9.05], [5.997, 5.905, -9.022], [1.948, 1.917, -9.011], [5.915, 3.876, -7.712], [1.911, 3.99, -7.684], [5.858, 7.84, -7.618], [2.016, 0.054, -7.529], [3.923, 3.929, -6.308], [3.963, 0.006, -6.187], [-0.017, 3.91, -6.252], [-0.015, 0.002, -6.238], [3.921, 5.881, -4.852], [3.921, 1.96, -4.852], [0.0, 5.881, -4.852], [0.0, 1.96, -4.852], [5.881, 1.96, -3.465], [5.881, 5.881, -3.465], [1.96, 1.96, -3.465], [1.96, 5.881, -3.465], [5.881, 3.921, -2.079], [5.881, 0.0, -2.079], [1.96, 3.921, -2.079], [1.96, 0.0, -2.079], [0.0, 0.0, -0.693], [0.0, 3.921, -0.693], [3.921, 0.0, -0.693], [3.921, 3.921, -0.693], [0.0, 1.96, 0.693], [0.0, 5.881, 0.693], [3.921, 1.96, 0.693], [3.921, 5.881, 0.693], [1.96, 5.881, 2.079], [1.96, 1.96, 2.079], [5.881, 5.881, 2.079], [5.881, 1.96, 2.079], [1.96, 0.0, 3.465], [1.96, 3.921, 3.465], [5.881, 0.0, 3.465], [5.881, 3.921, 3.465], [3.921, 3.921, 4.852], [3.921, 0.0, 4.852], [7.841, 3.921, 4.852], [7.841, 0.0, 4.852], [3.885, 5.884, 6.25], [3.942, 1.958, 6.244], [7.872, 5.874, 6.242], [7.831, 1.962, 6.244], [5.883, 5.889, 7.568], [1.964, 1.966, 7.598], [5.89, 1.931, 7.679], [1.949, 5.878, 7.715], [5.776, 3.97, 8.97], [2.033, 0.069, 9.032], [5.959, 7.764, 9.039], [1.926, 3.847, 9.075], [4.003, 7.736, 10.414], [7.697, 4.012, 10.399], [3.896, 4.079, 10.506], [0.096, 0.013, 10.487], [4.483, 1.922, 11.652], [6.924, 2.081, 11.662], [3.317, 5.995, 11.762], [0.724, 5.879, 11.814], [1.796, 3.084, 12.764], [0.186, 0.321, 13.009], [5.76, 5.681, 13.275], [2.673, 7.793, 13.292], [4.215, 1.592, 14.172], [2.44, 5.542, 14.386], [6.366, 0.532, 14.761], [6.389, 3.039, 14.778], [0.818, 7.208, 15.126], [3.847, 3.8, 15.194], [3.734, 7.148, 16.435], [0.814, 4.188, 16.555], [6.82, 6.832, 16.591], [5.43, 4.512, 16.809], [3.248, 2.449, 16.984], [1.186, 0.706, 17.039], [6.17, 1.702, 17.958], [3.313, 0.738, 19.124], [7.103, 4.558, 19.038], [5.304, 6.611, 18.967], [1.225, 2.562, 19.057], [3.894, 3.98, 19.571], [0.605, 7.182, 19.605], [3.353, 6.535, 20.991], [7.125, 2.638, 20.986], [5.305, 0.638, 20.975], [1.267, 4.558, 20.999], [6.215, 5.531, 21.882], [2.277, 1.648, 21.845], [7.208, 0.717, 22.91], [3.233, 4.548, 22.927], [1.328, 6.602, 22.829], [5.185, 2.567, 22.928], [0.463, 3.625, 24.011], [4.196, 7.494, 23.929], [7.198, 6.546, 24.711], [3.274, 2.575, 24.927], [1.28, 0.652, 24.841], [5.287, 4.587, 24.767]]}, "structure_relaxed_in_r2scan": {"lattice_angstrom": [[7.841, 0.0, 0.0], [0.0, 7.841, 0.0], [-1.837, 1.85, 42.082]], "species": ["La", "La", "Pt", "Pt", "Pt", "Pt", "La", "Si", "Si", "Si", "Si", "Pt", "La", "Pt", "Pt", "Pt", "La", "Ge", "Ge", "Ge", "Ge", "Si", "Si", "Si", "Si", "Ge", "Ge", "Ge", "Ge", "Si", "Si", "Si", "Si", "Ge", "Ge", "Ge", "Ge", "Si", "Si", "Si", "Si", "Ge", "Ge", "Ge", "Ge", "Si", "Si", "Si", "Si", "Ge", "Ge", "Ge", "Ge", "Si", "Si", "Si", "Si", "Ge", "Ge", "Ge", "Ge", "Si", "Si", "Si", "Si", "Ge", "Ge", "Ge", "Ge", "Si", "Si", "Si", "Si", "Ge", "Ge", "Ge", "Ge", "Si", "Si", "Si", "Si", "Ge", "Ge", "Pt", "Ge", "La", "Pt", "La", "Si", "Pt", "Pt", "Si", "Ge", "Si", "Si", "La", "La", "Pt", "Pt", "Pt", "Pt", "La", "Pt", "Pt", "Pt", "Pt", "La", "La", "Pt", "Pt", "Pt", "Pt", "La", "La", "Pt", "Pt", "Pt", "Pt", "La", "La", "Pt", "Pt", "Pt", "Pt"], "cartesian_positions_angstrom": [[0.04, 7.751, -16.12], [4.537, 3.442, -15.93], [1.158, 2.766, -15.38], [7.14, 4.678, -15.362], [5.058, 6.566, -15.334], [3.084, 0.627, -15.208], [2.225, 5.452, -14.588], [2.646, 2.315, -13.596], [1.474, 0.074, -13.15], [6.627, 3.922, -13.134], [4.991, 5.779, -13.1], [7.521, 6.169, -12.906], [5.581, 0.932, -13.086], [0.333, 2.13, -12.734], [4.185, 3.645, -12.355], [3.459, 7.331, -11.966], [1.434, 4.099, -11.086], [3.85, 1.707, -10.575], [7.801, 6.721, -10.462], [4.145, 5.541, -10.461], [7.786, 1.367, -10.348], [5.78, 1.894, -9.092], [2.067, 6.048, -9.057], [5.994, 5.91, -9.02], [1.984, 1.9, -9.023], [5.933, 3.888, -7.703], [1.934, 3.969, -7.69], [5.845, 7.848, -7.615], [2.008, 0.036, -7.543], [3.942, 3.932, -6.305], [3.953, 0.002, -6.186], [0.002, 3.91, -6.25], [-0.021, -0.002, -6.24], [3.921, 5.881, -4.852], [3.921, 1.96, -4.852], [0.0, 5.881, -4.852], [0.0, 1.96, -4.852], [5.881, 1.96, -3.465], [5.881, 5.881, -3.465], [1.96, 1.96, -3.465], [1.96, 5.881, -3.465], [5.881, 3.921, -2.079], [5.881, 0.0, -2.079], [1.96, 3.921, -2.079], [1.96, 0.0, -2.079], [0.0, 0.0, -0.693], [0.0, 3.921, -0.693], [3.921, 0.0, -0.693], [3.921, 3.921, -0.693], [0.0, 1.96, 0.693], [0.0, 5.881, 0.693], [3.921, 1.96, 0.693], [3.921, 5.881, 0.693], [1.96, 5.881, 2.079], [1.96, 1.96, 2.079], [5.881, 5.881, 2.079], [5.881, 1.96, 2.079], [1.96, 0.0, 3.465], [1.96, 3.921, 3.465], [5.881, 0.0, 3.465], [5.881, 3.921, 3.465], [3.921, 3.921, 4.852], [3.921, 0.0, 4.852], [7.841, 3.921, 4.852], [7.841, 0.0, 4.852], [3.902, 5.885, 6.259], [3.945, 1.962, 6.244], [7.878, 5.877, 6.245], [7.831, 1.965, 6.242], [5.905, 5.9, 7.592], [1.965, 1.973, 7.598], [5.894, 1.936, 7.67], [1.958, 5.908, 7.71], [5.78, 3.961, 8.995], [2.076, 0.084, 9.049], [5.997, 7.791, 9.057], [1.939, 3.876, 9.065], [4.054, 7.751, 10.432], [7.708, 3.972, 10.409], [3.887, 4.097, 10.496], [0.148, -0.027, 10.481], [4.456, 1.936, 11.652], [6.834, 2.232, 11.92], [3.342, 6.012, 11.776], [0.738, 5.862, 11.827], [1.814, 3.066, 12.753], [0.142, 0.3, 12.925], [5.74, 5.522, 13.27], [2.632, 7.785, 13.289], [4.156, 1.615, 14.178], [2.386, 5.528, 14.394], [6.275, 0.418, 14.698], [6.441, 2.901, 14.748], [0.782, 7.231, 15.085], [3.784, 3.795, 15.201], [3.727, 7.11, 16.397], [0.767, 4.183, 16.528], [6.841, 6.778, 16.612], [5.316, 4.515, 16.862], [3.234, 2.448, 17.009], [1.189, 0.702, 17.026], [6.158, 1.692, 17.899], [3.267, 0.675, 19.088], [7.117, 4.562, 19.01], [5.27, 6.59, 18.956], [1.228, 2.566, 19.048], [3.947, 3.888, 19.631], [0.508, 7.25, 19.638], [3.34, 6.526, 20.982], [7.128, 2.612, 20.948], [5.273, 0.641, 20.924], [1.265, 4.56, 20.963], [6.214, 5.494, 21.878], [2.258, 1.639, 21.86], [7.179, 0.693, 22.858], [3.195, 4.55, 22.911], [1.327, 6.567, 22.844], [5.171, 2.588, 22.853], [0.401, 3.603, 23.971], [4.25, 7.533, 23.837], [7.199, 6.545, 24.699], [3.286, 2.602, 24.9], [1.274, 0.647, 24.782], [5.245, 4.593, 24.736]]}}], "notes_on_the_results": {"notes": ["in its cell the two crystals have mixed, so the interface isn't abrupt: the barrier there is that of the mixed layer found, and not of the contact's own crystal and face, and the interface energy includes the heat of that reaction, as far as this thin cell and short search let it go"]}, "run_times": ["structure search with the learned potential PET-MAD, 2 runs (124 to 149 atoms): 613 to 974 s each on 16 vCPUs (AMD EPYC).", "r²SCAN relaxation in our DFT code (124 atoms): 199 s on 16 vCPUs (AMD EPYC).", "r²SCAN single point in our DFT code (124 atoms): 646 s on 16 vCPUs (AMD EPYC)."]}